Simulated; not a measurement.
{"formula": "C7H6NNaO3S2", "space_group": "P2_12_12_1", "property": "electric field gradients and quadrupole couplings", "method": {"name": "r²SCAN+rVV10", "program": "dft", "known_error": "In our tests on 74 crystals, 83 quadrupole couplings of various elements lay typically 10% from the measured ones, and within 25% four times in five, though small ones can be far off."}, "notes": ["The gradients are for atoms at rest. Vzz is the tensor's principal value of largest size. A coupling is the size of eQVzz/h, for the isotope's tabulated quadrupole moment Q (Stone, IAEA, INDC(NDS)-0833, 2021). A site's number counts its element's sites in the structure's order.", "Our tests had no ²H, and no ¹⁴N in a molecule. Where water or a CH₃, NH₃ or NH₄ group turns, a measured coupling is an average, and can be far smaller.", "The remaining notes are on the crystal's structure and ground state.", "The gap in r²SCAN+rVV10 is typically 20 to 30% too narrow, by our tests."], "caution": "Some of these results are doubtful; see the notes after them.", "values": {"sites": {"Na": {"Vzz_1e21_V_per_m2": 0.71, "asymmetry": 0.35, "Vzz_axis": "at 84° to its shortest bond (to O)", "isotope": "23Na", "quadrupole_coupling_size_MHz": 1.79, "highest_NQR_line_MHz": 0.914}, "C1": {"Vzz_1e21_V_per_m2": 3.23, "asymmetry": 0.05}, "C2": {"Vzz_1e21_V_per_m2": 2.42, "asymmetry": 0.5}, "C3": {"Vzz_1e21_V_per_m2": 3.44, "asymmetry": 0.28}, "C4": {"Vzz_1e21_V_per_m2": 3.25, "asymmetry": 0.03}, "C5": {"Vzz_1e21_V_per_m2": -2.22, "asymmetry": 0.21}, "C6": {"Vzz_1e21_V_per_m2": 3.19, "asymmetry": 0.25}, "C7": {"Vzz_1e21_V_per_m2": 3.18, "asymmetry": 0.12}, "O1": {"Vzz_1e21_V_per_m2": -13.9, "asymmetry": 0.86, "isotope": "17O", "quadrupole_coupling_size_MHz": 8.59, "highest_NQR_line_MHz": 2.33}, "O2": {"Vzz_1e21_V_per_m2": 12.2, "asymmetry": 0.06, "isotope": "17O", "quadrupole_coupling_size_MHz": 7.56, "highest_NQR_line_MHz": 2.27}, "O3": {"Vzz_1e21_V_per_m2": 12.4, "asymmetry": 0.01, "isotope": "17O", "quadrupole_coupling_size_MHz": 7.67, "highest_NQR_line_MHz": 2.3}, "N": {"Vzz_1e21_V_per_m2": 6.55, "asymmetry": 0.33, "isotope": "14N", "quadrupole_coupling_size_MHz": 3.24, "highest_NQR_line_MHz": 2.69}, "H1": {"Vzz_1e21_V_per_m2": 2.87, "asymmetry": 0.05, "isotope": "2H", "quadrupole_coupling_size_MHz": 0.198, "highest_NQR_line_MHz": 0.151}, "H2": {"Vzz_1e21_V_per_m2": 3.29, "asymmetry": 0.13, "isotope": "2H", "quadrupole_coupling_size_MHz": 0.228, "highest_NQR_line_MHz": 0.178}, "H3": {"Vzz_1e21_V_per_m2": 2.8, "asymmetry": 0.05, "isotope": "2H", "quadrupole_coupling_size_MHz": 0.194, "highest_NQR_line_MHz": 0.148}, "H4": {"Vzz_1e21_V_per_m2": 2.89, "asymmetry": 0.04, "isotope": "2H", "quadrupole_coupling_size_MHz": 0.2, "highest_NQR_line_MHz": 0.152}, "H5": {"Vzz_1e21_V_per_m2": 2.9, "asymmetry": 0.07, "isotope": "2H", "quadrupole_coupling_size_MHz": 0.2, "highest_NQR_line_MHz": 0.154}, "H6": {"Vzz_1e21_V_per_m2": 4.07, "asymmetry": 0.1, "isotope": "2H", "quadrupole_coupling_size_MHz": 0.281, "highest_NQR_line_MHz": 0.218}, "S1": {"Vzz_1e21_V_per_m2": -2.02, "asymmetry": 0.34, "isotope": "33S", "quadrupole_coupling_size_MHz": 3.4, "highest_NQR_line_MHz": 1.73}, "S2": {"Vzz_1e21_V_per_m2": -17.5, "asymmetry": 0.95, "isotope": "33S", "quadrupole_coupling_size_MHz": 29.3, "highest_NQR_line_MHz": 16.8}}}, "structure": {"cell": {"a": 4.602, "b": 7.447, "c": 26.122}, "sites": [["Na", "4a", 0.0012, 0.1716, 0.2454], ["C", "4a", 0.0285, 0.3087, 0.4472], ["C", "4a", 0.1048, 0.4413, 0.9023], ["C", "4a", 0.0969, 0.8321, 0.6294], ["C", "4a", 0.0898, 0.4706, 0.4718], ["C", "4a", 0.173, 0.6022, 0.8783], ["C", "4a", 0.1487, 0.2692, 0.3996], ["C", "4a", 0.2244, 0.4034, 0.9499], ["O", "4a", 0.1739, 0.9345, 0.299], ["O", "4a", 0.1988, 0.2489, 0.6873], ["O", "4a", 0.2093, 0.5827, 0.7771], ["N", "4a", 0.1701, 0.9088, 0.6739], ["H", "4a", 0.1141, 0.7119, 0.0347], ["H", "4a", 0.0392, 0.9197, 0.3281], ["H", "4a", -0.0047, 0.4974, 0.5091], ["H", "4a", 0.1744, 0.2783, 0.9691], ["H", "4a", 0.1009, 0.1447, 0.3802], ["H", "4a", 0.1339, 0.0629, 0.8143], ["S", "4a", 0.001, 0.0995, 0.6815], ["S", "4a", 0.2117, 0.6285, 0.6107]], "relaxed_in": "r²SCAN+rVV10", "starting_structure": "a measured one from the Crystallography Open Database"}, "ground_state": {"method": "r²SCAN+rVV10", "program": "dft", "energy_above_hull_meV_per_atom": 217, "magnetic_order": "none"}, "notes_on_the_results": {"notes": ["Where the asymmetry is near 1, Vzz's sign and axis say little.", "The remaining notes are on the crystal's structure and ground state.", "Its volume ends 6% smaller than in the measured structure from which it began. The calculation leaves out thermal and zero-point expansion."]}, "run_times": {"this_property": ["r²SCAN+rVV10 single point with electric field gradients (80 atoms, 48 k-points): 59 s on 16 vCPUs (AMD EPYC)."]}}